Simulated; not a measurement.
{"formula": "BaTcO3", "space_group": "P6_3/mmc", "property": "orbital make-up of the electronic states", "method": {"name": "r²SCAN, with Löwdin's projections of the states", "program": "our DFT code", "known_error": "In our tests on 61 crystals, our DFT code and VASP agreed within 0.05 eV on a centre and 1 point on a share nine times in ten, but another choice of orbitals often changes a share by 10 to 60% of itself, and typically moves a centre by 0.1 eV, or by 0.3 for an early metal's d and 0.7 for a metal's p."}, "notes": ["Our DFT code projects the states on free atoms' orbitals, made orthogonal by Löwdin's method, and our own script averages over energy, so counts and shares are approximate.", "A shell's centre is the mean energy of the middle 80% of its filled states, over all its element's atoms, and its marks are the means around their 10% and 90% points. Its count includes its share of the bonds, so a formally empty shell has one too.", "What a shell has below the lowest energy that is counted, as in the 2s bands of N, O and F, is left out, so its count can be short.", "Energies are from the valence-band top, and states are counted down to −12 eV, or −17 for Ba 5p. A shell may have gaps between its marks, so its centre is a mean and needn't be a level. Weight in a distant band can pull a mark far out, and the centre too.", "The shares of the highest filled and the lowest empty state are means over any states that are degenerate with them. Those within 0.3 eV can differ, since a flatter band nearby can outweigh that state.", "The rest of the states lies in shells that aren't named, such as most elements' outer s, or in no orbital, as between the atoms. Most metals' empty p shells aren't projected on, so their neighbours' counts and shares take in part of that weight.", "The empty d shell of Ba is projected on for the shares, and not for the counts.", "The d shell of Ba is wide enough to take in part of the neighbours' states, so its weight in the filled states can be too high.", "These states are calculated without spin–orbit coupling, which would split Ba 5p.", "The remaining notes are on the crystal's structure and ground state.", "r²SCAN can choose the wrong magnetic order, or give one to a crystal that really has none."], "caution": "The crystal's structure or ground state is in some doubt; see the notes after the results.", "structure": {"cell": {"a": 5.773, "c": 14.093}, "sites": [["Ba", "2b", 0, 0, 0.25], ["Ba", "4f", "1/3", "2/3", 0.0921], ["Tc", "2a", 0, 0, 0], ["Tc", "4f", "1/3", "2/3", 0.6583], ["O", "6h", 0.5109, 0.0218, 0.25], ["O", "12k", 0.1654, 0.3308, 0.5807]], "relaxed_in": "r²SCAN", "starting_structure": "a calculated one from the Materials Project"}, "values": {"filled_shells": {"Ba 5p": {"electrons_per_atom": 5.9, "centre_eV": -12.06, "lower_mark_eV": -12.4, "upper_mark_eV": -10.7}, "Tc 4d": {"electrons_per_atom": 4.8, "centre_eV": -3.7, "lower_mark_eV": -6.6, "upper_mark_eV": -0.3}, "O 2p": {"electrons_per_atom": 5.0, "centre_eV": -3.92, "lower_mark_eV": -6.2, "upper_mark_eV": -1.7}}, "shares_within_0.3_eV_of_the_valence_band_top_percent": {"Tc 4d": 55, "O 2p": 42, "Ba 5d": 2, "the rest": 2}, "shares_within_0.3_eV_of_the_conduction_band_bottom_percent": {"Tc 4d": 75, "O 2p": 19, "Ba 5d": 4, "the rest": 2}, "shares_of_the_highest_filled_state_percent": {"Tc 4d": 55, "O 2p": 42, "Ba 5d": 2, "the rest": 1}, "shares_of_the_lowest_empty_state_percent": {"Tc 4d": 77, "O 2p": 19, "the rest": 4}}, "ground_state": {"method": "r²SCAN", "program": "our DFT code", "energy_above_hull_meV_per_atom": 0, "magnetic_order": "antiferromagnetic"}, "notes_on_the_results": {"notes": ["The highest energy at which Ba 5p holds most of the states is −11.71 eV, and the next band begins 4.85 eV above that.", "The remaining notes are on the crystal's structure and ground state.", "Without a U, the gap in r²SCAN of a compound with moments on an open d shell can be several times too narrow."]}, "run_times": {"this_property": ["Our DFT code, r²SCAN single point with density of states, 2 runs (30 atoms, 75 k-points, 484-point k-mesh for the density of states, spin-polarised): 70 to 77 s each on 16 vCPUs (AMD EPYC).", "Of these, the runs added for the analysis of the shells (methods run: r²SCAN) used 21 vCPU-minutes.", "Of these, the runs added for the analysis of the band edges (methods run: r²SCAN) used 19 vCPU-minutes.", "A calculation may also rest on runs that weren't added for it."]}}